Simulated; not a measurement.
{"formula": "Na2USe3", "space_group": "C2/m", "property": "magnetic ground state among collinear orders", "method": {"name": "r²SCAN+rVV10", "program": "dft", "known_error": "On compounds of Ce, Yb and the actinides in our tests, it told rightly whether a magnet has a net moment or is an antiferromagnet in 29 of 41, and gave moments to 30 of 43 that have no magnetic order. Its competing phases and elements may have used any of our builds. Put on one zero, their energies agreed within 0.13 meV per atom in nine of ten, but about one magnetic run in fifty ended in another state."}, "notes": ["The moments are spins alone, and a site's is that within a sphere whose radius is about 0.4 of its atom's shortest bond.", "A label such as Se1 counts that element's sites, in the structure's order.", "The values with spin–orbit coupling rest on a further run, with no atom moved and the spins started along c. All the others leave it out. A small change in an actinide's spin doesn't show that the coupling matters little.", "A partly filled 5f shell has several states in r²SCAN, and a calculation can end in one that is up to 0.1 eV per atom above the lowest, with another gap and another ranking of the magnetic orders.", "The moments on uranium are the spins alone, without the orbital moment, which opposes the spin and is usually as large or larger. The real moments on uranium, and their order, may be quite different, or they may vanish.", "r²SCAN puts the filled 5f levels of uranium too high and the empty ones too low, which can close a gap.", "The ground state's band edges weren't searched for again with spin–orbit coupling, so its gap with that may be too wide. The ground state's two gaps alone don't show whether spin–orbit coupling has inverted the bands.", "r²SCAN+rVV10 can give a metal moments that are too large, or that the real one lacks, and can choose the wrong order."], "caution": "Some of these results are doubtful; see the notes after them.", "values": {"magnetic_order": "antiferromagnetic", "kind_of_order_is_decided_in_this_method": false, "net_moment_μB_per_formula_unit": 0.0, "site_moments_μB": {"U": [2.04, -2.04], "Se1": [0.07, -0.07], "Se2": [0.08, -0.08]}, "with_spin_orbit": {"sizes_of_spin_moments_μB": {"U": 1.89}}, "without_it_on_the_same_k_points": {"sizes_of_spin_moments_μB": {"U": 2.04}}, "list_of_orders": [{"order": "the ground state's order (spins opposed in none of the U–U pairs at 4.16 Å, none at 4.19 Å and 2/5 at 7.23 Å)", "energy_meV_per_magnetic_atom": -0.8}, {"order": "parallel spins", "energy_meV_per_magnetic_atom": 0}, {"order": "spins opposed in none of the U–U pairs at 4.16 Å, all at 4.19 Å and 2/5 at 7.23 Å", "energy_meV_per_magnetic_atom": 22}, {"order": "spins opposed in half of the U–U pairs at 4.16 Å, none at 4.19 Å and half at 7.23 Å", "energy_meV_per_magnetic_atom": 22}, {"order": "spins opposed in all of the U–U pairs at 4.16 Å, all at 4.19 Å and 1/5 at 7.23 Å", "energy_meV_per_magnetic_atom": 89}]}, "structure": {"cell": {"a": 7.229, "b": 12.519, "c": 7.231, "beta": 109.56}, "sites": [["Na", "2a", 0, 0, 0], ["Na", "2d", 0, 0.5, 0.5], ["Na", "4g", 0, 0.3399, 0], ["U", "4h", 0, 0.1674, 0.5], ["Se", "4i", 0.2266, 0, 0.7346], ["Se", "8j", 0.2452, 0.1761, 0.2658]], "relaxed_in": "r²SCAN+rVV10", "starting_structure": "a calculated one, made by putting other elements into a structure from the Materials Project or the Crystallography Open Database and relaxing it with the learned potential PET-OMat"}, "ground_state": {"method": "r²SCAN+rVV10", "program": "dft", "energy_above_hull_meV_per_atom": 0}, "notes_on_the_results": {"notes": ["By their coarse meshes of k-points, the list's energies can be several meV off.", "The magnetic order is undecided, since the lowest states are too close to rank with confidence. One of them has a net moment of 2.0 μB per formula unit, and the values are for another. Spins are parallel out to 4.19 Å, and opposed in 2/5 of the U–U pairs at 7.23 Å and in 2/3 at 8.34 Å. The spins form alternating (001) layers, 6.8 Å apart.", "This is the lowest state found from 14 collinear starts. The list's distances and energies, per U, are from rougher runs with fewer k-points, on the structure relaxed from parallel spins. With the full k-points, and relaxed only where that promised a gain, this state lies 0.6 meV per U below parallel spins. Relaxing this order promised next to no gain, so its structure is the one to which the parallel start relaxed. The list leaves out further states, from +22 up.", "The ground state's bands, in r²SCAN+rVV10, touch or overlap only slightly, and that functional can close a real gap."]}}